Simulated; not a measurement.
{"formula": "Mg9InGa2", "space_group": "P4/mmm", "property": "optical response and colour of a metal", "method": {"name": "r²SCAN", "program": "dft", "known_error": "In our tests on 21 metals, its reflectance near 633 nm missed the measured one by 4 percentage points in the median, but by 19 to 28 in copper, TiN and AuAl₂, and in an earlier test by 38 in VN."}, "notes": ["The spectrum is that of independent particles, without local fields or spin–orbit coupling. The free electrons' damping isn't calculated, but taken as 0.1 eV. The transitions between bands are smeared by 0.1 eV, and their lifetimes, which would smooth peaks and dips, are left out.", "A reflectance is a flat surface's at normal incidence, and the colour is that of its mirror reflection in daylight. They and ε are means over polarisations. The film is free-standing and has that mean ε, and the sunlight is AM1.5G. The sphere is far smaller than the wavelength, and a value for a range is a mean over photon energy. The dip is the lowest clear local minimum from 390 to 750 nm, and its place is only rough.", "The lowest plasmon is taken as the first energy at which ε₁ rises through zero with an ε₂ under 2, or under 5 if that zero is sharp. The strongest peak of energy loss can lie far higher. Over 8 eV ε₁ often grazes zero, so the plasmon can be many eV wide, and another zero could have counted. Its energy hasn't been tested against measurement."], "values": {"unscreened_plasma_energy_of_free_electrons_eV": 7.53, "least_unscreened_plasma_energy_over_polarisations_eV": 7.44, "polarisation_of_plasmon_and_onset": "none, as they are those of the mean ε", "lowest_plasmon_eV": 11.93, "interband_onset_eV": null, "reflectance_percent": {"450 nm": 81, "550 nm": 80, "633 nm": 83, "650 nm": 83}, "permittivity_at_633_nm": {"ε1": -29, "ε2": 18}, "dip_in_reflectance": {"wavelength_nm": 520, "reflectance_percent": 78}, "interband_ε2": {"0.5 eV": 56, "0.75 eV": 31, "1 eV": 38, "1.25 eV": 53, "1.5 eV": 38, "2 eV": 17, "3 eV": 7.5, "5 eV": 1.2}, "plasmonic_quality_−ε1/ε2_at_633_nm": 1.6, "colour_CIELAB": {"L*": 92, "a*": 2, "b*": 0, "C*": 2}, "sunlight_absorbed_by_an_opaque_piece_percent": 18, "daylight_through_a_10_nm_film_percent": 18, "width_of_hyperbolic_range_eV": 0.0, "absorption_of_a_small_sphere_in_water_um2_per_um3": {"400 to 700 nm": 7.7, "700 to 1350 nm": 2.0}, "mean_interband_ε2_from_800_to_2500_nm": 41}, "structure": {"cell": {"a": 4.361, "c": 13.094}, "sites": [["Mg", "1a", 0, 0, 0], ["Mg", "2e", 0, 0.5, 0.5], ["Mg", "2g", 0, 0, 0.3373], ["Mg", "4i", 0, 0.5, 0.1749], ["In", "1c", 0.5, 0.5, 0], ["Ga", "2h", 0.5, 0.5, 0.3364]], "relaxed_in": "r²SCAN", "starting_structure": "a calculated one from the Alexandria database"}, "ground_state": {"method": "r²SCAN", "program": "dft", "energy_above_hull_meV_per_atom": 31, "magnetic_order": "none"}, "notes_on_the_results": {"notes": ["The free electrons' plasma energy is 7.53 eV (7.6 across c and 7.4 along c). With the transitions between bands, the lowest plasmon lies at 11.93 eV, where the mean ε₁ rises through zero and ε₂, with the free electrons' part, is 0.08.", "Up to 8 eV, the mean ε₂ of the transitions between bands has a local peak of 53 at 1.2 eV. It is already over 1 at 0.3 eV, the lowest energy that is looked at, so no onset is given. A clear window, in which it stays under 1 just above the plasmon, is looked for only where the plasmon lies under 5 eV.", "The absorption of a small sphere of it in water has no strong, clear peak between 0.5 and 5 eV, but rises to 125 μm² per μm³ by 5 eV. The sphere's plasmon needs ε₁ near −3.5 and a small ε₂."]}, "run_times": {"this_property": ["r²SCAN single point with independent-particle optics (12 atoms, 256 k-points, 128-point k-mesh for the optics, 141 bands, k·p interpolation between the k-points): 1.9 min on 4 vCPUs (AMD EPYC)."]}}